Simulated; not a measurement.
{"formula": "CaFeRhGe2", "space_group": "I-4m2", "property": "orbital make-up of the electronic states", "method": {"name": "r²SCAN, with Löwdin's projections of the states", "program": "our DFT code", "known_error": "In our tests on 61 crystals, our DFT code and VASP agreed within 0.05 eV on a centre and 1 point on a share nine times in ten, but another choice of orbitals often changes a share by 10 to 60% of itself, and typically moves a centre by 0.1 eV, or by 0.3 for an early metal's d and 0.7 for a metal's p."}, "notes": ["Our DFT code projects the states on free atoms' orbitals, made orthogonal by Löwdin's method, and our own script averages over energy, so counts and shares are approximate.", "A shell's centre is the mean energy of the middle 80% of its filled states, over all its element's atoms, and its marks are the means around their 10% and 90% points. Its count includes its share of the bonds, so a formally empty shell has one too.", "Energies are from the Fermi level, and states are counted down to −12 eV, or −17 for Ge 4s and Ge 4p. A shell may have gaps between its marks, so its centre is a mean and needn't be a level. Weight in a distant band can pull a mark far out, and the centre too.", "Densities of states are of both spins, and are converged to about 5%, except beside narrow peaks and in dips. Those at the Fermi level are averaged over about 0.1 eV, so beside a steep edge they take in its tail.", "The rest of the states lies in shells that aren't named, such as most elements' outer s, or in no orbital, as between the atoms. Most metals' empty p shells aren't projected on, so their neighbours' counts and shares take in part of that weight.", "The empty d shell of Ca is projected on for the shares, and not for the counts.", "The d shell of Ca is wide enough to take in part of the neighbours' states, so its weight at the Fermi level can be too high.", "The remaining notes are on the crystal's structure and ground state.", "r²SCAN puts the magnetic metals Cr, Fe and Co too low in energy beside many of their compounds, so one that has been made can seem unstable, most of all where that element is among its competing phases.", "r²SCAN can give a metal moments that are too large, or that the real one lacks, and can choose the wrong order."], "caution": "The crystal's structure or ground state is in some doubt; see the notes after the results.", "structure": {"cell": {"a": 4.046, "c": 10.683}, "sites": [["Ca", "2a", 0, 0, 0], ["Fe", "2c", 0, 0.5, 0.25], ["Rh", "2d", 0, 0.5, 0.75], ["Ge", "4e", 0, 0, 0.3786]], "relaxed_in": "r²SCAN", "starting_structure": "a calculated one, made by putting other elements into a structure from the Materials Project or the Crystallography Open Database and relaxing it with the learned potential PET-OMat"}, "values": {"filled_shells": {"Fe 3d": {"electrons_per_atom": 6.7, "centre_eV": -2.83, "lower_mark_eV": -4.5, "upper_mark_eV": -0.7}, "Rh 4d": {"electrons_per_atom": 8.5, "centre_eV": -2.92, "lower_mark_eV": -4.8, "upper_mark_eV": -1.1}, "Ge 4s": {"electrons_per_atom": 1.5, "centre_eV": -9.22, "lower_mark_eV": -10.7, "upper_mark_eV": -4.3}, "Ge 4p": {"electrons_per_atom": 3.3, "centre_eV": -3.35, "lower_mark_eV": -5.9, "upper_mark_eV": -0.9}}, "states_at_the_fermi_level_per_eV_per_atom": 0.37, "mean_states_per_eV_per_atom_in_ranges_from_the_fermi_level": {"−1.5 to 0 eV": 0.62, "−0.3 to 0 eV": 0.45, "0 to 0.3 eV": 0.34, "0 to 1.5 eV": 0.62}, "shares_at_the_fermi_level_percent": {"Fe 3d": 41, "Rh 4d": 22, "Ge 4p": 20, "Ca 3d": 9, "Ge 4s": 2, "the rest": 6}, "states_at_the_fermi_level_per_eV_per_atom_of_its_element": {"Ca 3d": 0.17, "Fe 3d": 0.74, "Rh 4d": 0.4, "Ge 4s": 0.022, "Ge 4p": 0.19}}, "ground_state": {"method": "r²SCAN", "program": "our DFT code", "energy_above_hull_meV_per_atom": 53, "magnetic_order": "antiferromagnetic"}, "notes_on_the_results": {"notes": ["Within 1.5 eV of the Fermi level the density of states, per eV and atom and averaged over about 0.1 eV, is highest (0.94) at +0.60 eV. It stays above half of that from +0.33 to +1.33 eV. Within 1.5 eV of the Fermi level it is lowest (0.34) at +0.20 eV.", "The remaining notes are on the crystal's structure and ground state.", "In its magnetic order, a distortion strains the crystal by up to 0.8% and shifts atoms by up to 0.01 Å, which is averaged out in the structure that is given."]}, "run_times": {"this_property": ["Our DFT code, r²SCAN single point with density of states, 2 runs (10 atoms, 405 k-points, 2,601-point k-mesh for the density of states, spin-polarised): 2.0 to 2.8 min each on 16 vCPUs (AMD EPYC).", "Of these, the runs added for the analysis of the shells (methods run: r²SCAN) used 32 vCPU-minutes.", "Of these, the runs added for the analysis of the Fermi level (methods run: r²SCAN) used 45 vCPU-minutes.", "A calculation may also rest on runs that weren't added for it."]}}